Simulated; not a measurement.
{"formula": "Ba2ZrS4", "space_group": "Pnma", "property": "spin–orbit splittings at the band edges", "method": {"name": "r²SCAN with spin–orbit coupling", "program": "dft", "known_error": "In our tests on 11 semiconductors with no atom heavier than tellurium, r²SCAN's split-off energies were typically 5% under the measured ones (in Carrier and Wei, arXiv:cond-mat/0403409), while its gaps are usually too narrow, and its spin splittings have had only one test against measurement (Sakano et al., arXiv:1205.3005)."}, "notes": ["The bands, and so the gap, were made self-consistent with spin–orbit coupling, with no atom moved.", "The crystal has an inversion, which with time reversal keeps every level twofold, so no band's spins are split.", "The remaining notes are on the crystal's structure and ground state.", "The gap in r²SCAN+rVV10 is typically 20 to 30% too narrow, by our tests."], "caution": "The crystal's structure or ground state is in some doubt; see the notes after the results.", "values": {"r²SCAN_gap_without_the_coupling_eV": 2.74, "r²SCAN_gap_with_the_coupling_eV": 2.74, "valence_top_at": "Γ", "conduction_bottom_at": "Γ", "valence_spin_splitting_meV": 0, "valence_spin_splitting_coefficient_α_eV_Å": 0, "conduction_spin_splitting_meV": 0, "conduction_spin_splitting_coefficient_α_eV_Å": 0}, "structure": {"cell": {"a": 9.174, "b": 7.053, "c": 12.774}, "sites": [["Ba", "4c", 0.0214, 0.25, 0.1805], ["Ba", "4c", 0.3772, 0.25, 0.9335], ["Zr", "4c", 0.2829, 0.25, 0.5727], ["S", "4c", 0.0428, 0.25, 0.9177], ["S", "4c", 0.1877, 0.25, 0.3988], ["S", "8d", 0.169, 0.5142, 0.6524]], "relaxed_in": "r²SCAN+rVV10", "starting_structure": "a guess, made by putting other elements into another crystal's structure, and relaxing or resizing it with learned potentials"}, "ground_state": {"method": "r²SCAN+rVV10", "program": "dft", "energy_above_hull_meV_per_atom": 103, "magnetic_order": "none"}, "notes_on_the_results": {"notes": ["Without the coupling, neither edge is a threefold level that lies clear of the other bands, so no split-off energy is given.", "The remaining notes are on the crystal's structure and ground state.", "The crystal lies 103 meV per atom above another structure of this formula, one from the Materials Project in space group I4/mmm."]}, "run_times": {"this_property": ["r²SCAN single point (28 atoms, 12 k-points): 25 s on 4 vCPUs (Intel Xeon).", "r²SCAN single point (28 atoms, 48 k-points): 6 s on 16 vCPUs (AMD EPYC).", "r²SCAN single point with band energies (28 atoms, 12 k-points, bands at 44 k-points): 14 s on 16 vCPUs (AMD EPYC).", "r²SCAN single point with band energies (28 atoms, 12 k-points, bands at 4 k-points): 27 s on 4 vCPUs (Intel Xeon).", "r²SCAN+SOC single point with band energies (28 atoms, 12 k-points, with a search for the band edges over many further k-points): 47 s on 16 vCPUs (Intel Xeon).", "Together these used 21 vCPU-minutes."]}}